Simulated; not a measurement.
{"formula": "RbTlS2", "space_group": "I4/mcm", "property": "spin–orbit splittings at the band edges", "method": {"name": "r²SCAN with spin–orbit coupling", "program": "dft", "known_error": "In our tests on 11 semiconductors with no atom heavier than tellurium, r²SCAN's split-off energies were typically 5% under the measured ones (in Carrier and Wei, arXiv:cond-mat/0403409), while its gaps are usually too narrow, and its spin splittings have had only one test against measurement (Sakano et al., arXiv:1205.3005)."}, "notes": ["The bands, and so the gap, were made self-consistent with spin–orbit coupling, with no atom moved.", "The crystal has an inversion, which with time reversal keeps every level twofold, so no band's spins are split.", "The remaining notes are on the crystal's structure and ground state.", "The gap in r²SCAN+rVV10 is typically 20 to 30% too narrow, by our tests."], "structure": {"cell": {"a": 7.952, "c": 6.951}, "sites": [["Rb", "4a", 0, 0, 0.25], ["Tl", "4b", 0, 0.5, 0.25], ["S", "8h", 0.1685, 0.6685, 0]], "relaxed_in": "r²SCAN+rVV10", "starting_structure": "a calculated one from the Alexandria database"}, "values": {"r²SCAN_gap_without_the_coupling_eV": 1.81, "r²SCAN_gap_with_the_coupling_eV": 1.8, "valence_top_at": "Γ", "conduction_bottom_at": "Γ", "valence_spin_splitting_meV": 0, "valence_spin_splitting_coefficient_α_eV_Å": 0, "conduction_spin_splitting_meV": 0, "conduction_spin_splitting_coefficient_α_eV_Å": 0}, "ground_state": {"method": "r²SCAN+rVV10", "program": "dft", "energy_above_hull_meV_per_atom": 0, "magnetic_order": "none"}, "notes_on_the_results": {"notes": ["Without the coupling, neither edge is a threefold level that lies clear of the other bands, so no split-off energy is given."]}, "run_times": {"this_property": ["r²SCAN single point, 2 runs (8 atoms): 5 s (45 k-points) and 7 s (192 k-points) on 4 vCPUs (AMD EPYC).", "r²SCAN single point with band energies, 2 runs (8 atoms, 45 k-points): 7 s (bands at 15 k-points) and 10 s (bands at 36 k-points) on 4 vCPUs.", "r²SCAN+SOC single point with band energies (8 atoms, 45 k-points, with a search for the band edges over many further k-points): 5 s on 16 vCPUs (AMD EPYC).", "Together these used 3.3 vCPU-minutes."]}}